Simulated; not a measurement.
{"formula": "Li3MoO4", "space_group": "Pmmn", "property": "effective masses", "method": {"name": "r²SCAN+U without spin–orbit coupling or phonons, as the bare bands' conductivity masses, averaged over each edge's carriers at 300 K", "program": "The DFT code and BoltzTraP2 26.3.1"}, "notes": ["A carrier's mass is the harmonic mean over directions.", "The distance to the next band is the least at one k-point, among the states within 0.1 eV of the edge.", "The masses are averaged over magnetic domains.", "The moments are held in their order, which a real crystal may have lost at 300 K. Another order, even of nearly the same energy, can halve or double a heavy mass.", "Values are capped at 50 mₑ. A heavier mass is only rough, and the interpolation's noise can make it far too light.", "These masses can depend strongly on the U, and with the same U two codes differed by a quarter in one of our tests. Real carriers in such a crystal may hop as small polarons, which are left out.", "The remaining notes are on the crystal's structure and ground state.", "The gap in r²SCAN+U may be too narrow, but a U on Mo or W can also open a gap in a crystal that is really a metal.", "r²SCAN+U can choose the wrong magnetic order, or give one to a crystal that really has none.", "A U can give moments to a compound with one d electron that really has none, as it does the metal SrVO₃, and VO₂, whose ions really pair."], "caution": "Some of these results are doubtful; see the notes after them.", "values": {"electron_mass_mₑ": 1.7, "electron_masses_by_direction_mₑ": {"along a": 0.75, "along b": 2.7, "along c": "over 50"}, "electron_density_of_states_mass_mₑ": 4.4, "effective_density_of_conduction_states_at_300_K_per_cm3": 2.3e+20, "distance_to_the_next_conduction_band_of_its_spin_eV": 0.24, "hole_mass_mₑ": 8.4, "hole_masses_by_direction_mₑ": {"along b": 5.4, "along a": 6.8, "along c": 37}, "hole_density_of_states_mass_mₑ": 11, "effective_density_of_valence_states_at_300_K_per_cm3": 8.6e+20, "distance_to_the_next_valence_band_of_its_spin_eV": 0.02}, "structure": {"origin_choice": 2, "cell": {"a": 4.076, "b": 6.697, "c": 5.991}, "sites": [["Li", "2a", 0.25, 0.25, 0.1907], ["Li", "4e", 0.25, 0.5055, 0.655], ["Mo", "2b", 0.25, 0.75, 0.1511], ["O", "2a", 0.25, 0.25, 0.845], ["O", "2b", 0.25, 0.75, 0.8497], ["O", "4e", 0.25, 0.521, 0.327]], "relaxed_in": "r²SCAN+U (U = 2.7 eV on Mo)", "starting_structure": "a calculated one from the Open Quantum Materials Database"}, "ground_state": {"method": "r²SCAN+U", "program": "dft", "energy_above_hull_meV_per_atom": 5, "magnetic_order": "antiferromagnetic"}, "notes_on_the_results": {"notes": ["Electrons: 0.75 mₑ along a, 2.69 along b and 290 along c, with a harmonic mean of 1.75. Their density-of-states mass, with all bands and valleys, is 4.37 mₑ. At the edge's own wavevector, the next band of its spin lies 0.44 eV higher. Among the states within 0.1 eV of the edge, that vertical distance falls to about 0.24 eV.", "The magnetic cell is twice as large as the crystal's primitive cell. That folds the bands, so the next band can be the same one, brought from another wavevector.", "The remaining notes are on the crystal's structure and ground state.", "Against the structure on which the magnetic orders were first compared, the lowest one's relaxation strains the crystal by up to 2.3% and shifts atoms by up to 0.06 Å."], "on_the_method": {"known_error": "We have no test on magnets or on bands as narrow as its holes', whose masses depend strongly on the functional and the U, and whose real carriers often hop as small polarons."}}, "run_times": {"this_property": ["r²SCAN+U single point with band energies, 6 runs (32 atoms, 120 k-points, spin-polarised): from 13 s (bands at 1 k-point) to 50 s (bands at 320 k-points) on 16 vCPUs (AMD EPYC), summing to 3.5 min.", "BoltzTraP2, band interpolation and Boltzmann transport (32 atoms, 8 bands, 559 irreducible k-points): 5 s on 4 vCPUs (Intel Xeon).", "Together these used 57 vCPU-minutes."]}}